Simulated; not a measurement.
{"series": "Wet etching by water, with 3 further water molecules: MH₂ with two M′H₃ groups, one of which leaves", "what_changes": "the elements M and M′", "about": "These values are gathered from the members' own records, and the series may have further members that aren't given here. A pair of members is compared in the methods that have both. The methods disagree on it if two put it in opposite orders, each by more than any stated margin, and it's otherwise too close to tell if one is within that margin. Signs are counted likewise. A percentage is null where the mean size is within the margin. Agreement between methods doesn't show that they're right.", "quantities": [{"quantity": "the free-energy barrier at 25 °C, in kJ/mol, as the largest rise from the separate reactants, their complex or an intermediate", "methods_and_checks": ["Each cluster is a free molecule, whose name gives the bond that breaks after a dash, or as atoms 1 and 2 of its SMILES, and one step's rate isn't a film's etch rate. The functionals' values are def2-TZVPD single points by PySCF 2.15.1, in SMD water unless another continuum is named, on B3LYP-D4's structures, which a learned potential proposed, and with B3LYP-D4's vibrations. Any CCSD(T) is Psi4 1.11's DLPNO, with MP2's correction to the basis limit and ωB97M-V's solvation. The separate reactants are the cluster alone, and the etchant with its waters, each at 1 mol/L but for water, which is pure. Every method's barrier is along the path whose top is the lowest found by ωB97M-V, though it may start from a minimum beside that path, and every method's highest free energy is on that same path, which needn't be the lowest by the other methods. These calculations missed their check against measurements. ωB97M-V's barriers are 13 kJ/mol (17%) off on average for molecules in water, and order 49 of 53 clearly different pairs rightly, but its differences are about as far off as the measured ones are large. Against films' etch rates it's 27 kJ/mol (30%) off for Si, Ge and their compounds, and 44 (54%) too low for metals' oxides. It orders only 24 of 35 clear pairs of films rightly, and wrongly makes nitride faster than silica in dilute HF, and Ge slower than Si in H₂O₂."], "members": [{"member": "SiH₂(SiH₃)–SiH₃", "note": "Direct.", "ωB97M-V": 130.7, "PBE0-D3(BJ)": 128.6, "r²SCAN-D4": 124.9, "LC-ωPBE-D3(BJ)": 140.4, "CCSD(T)": 151.0, "ωB97M-V in C-PCM": 142.5}, {"member": "SiH₂(GeH₃)–GeH₃", "note": "Associative.", "ωB97M-V": 115.2, "PBE0-D3(BJ)": 113.0, "r²SCAN-D4": 108.4, "LC-ωPBE-D3(BJ)": 126.6, "CCSD(T)": 131.0, "ωB97M-V in C-PCM": 130.0}, {"member": "GeH₂(SiH₃)–SiH₃", "note": "Direct.", "ωB97M-V": 194.4, "PBE0-D3(BJ)": 195.4, "r²SCAN-D4": 197.2, "LC-ωPBE-D3(BJ)": 207.0, "CCSD(T)": 211.4, "ωB97M-V in C-PCM": 205.0}, {"member": "GeH₂(GeH₃)–GeH₃", "note": "Direct. Its record lists a doubt.", "ωB97M-V": 168.8, "PBE0-D3(BJ)": 172.8, "r²SCAN-D4": 170.7, "LC-ωPBE-D3(BJ)": 185.7, "CCSD(T)": 183.8, "ωB97M-V in C-PCM": 192.1}], "agreement": {"margin": 4.0, "all methods": {"on_each_member's_sign": {"agree": 4, "disagree": 0}, "on_each_pair's_order": {"agree": 6, "disagree": 0}}, "PBE0-D3(BJ) against ωB97M-V": {"on_each_member's_sign": {"agree": 4, "disagree": 0}, "on_each_pair's_order": {"agree": 6, "disagree": 0}, "mean_difference": 0.175, "mean_absolute_difference_as_percent_of_the_mean_size": 1.5, "mean_absolute_difference_in_changes_between_members_as_percent_of_their_mean_size": 7.9}, "r²SCAN-D4 against ωB97M-V": {"on_each_member's_sign": {"agree": 4, "disagree": 0}, "on_each_pair's_order": {"agree": 6, "disagree": 0}, "mean_difference": -1.98, "mean_absolute_difference_as_percent_of_the_mean_size": 2.8, "mean_absolute_difference_in_changes_between_members_as_percent_of_their_mean_size": 13.2}, "LC-ωPBE-D3(BJ) against ωB97M-V": {"on_each_member's_sign": {"agree": 4, "disagree": 0}, "on_each_pair's_order": {"agree": 6, "disagree": 0}, "mean_difference": 12.6, "mean_absolute_difference_as_percent_of_the_mean_size": 8.3, "mean_absolute_difference_in_changes_between_members_as_percent_of_their_mean_size": 8.3}, "CCSD(T) against ωB97M-V": {"on_each_member's_sign": {"agree": 4, "disagree": 0}, "on_each_pair's_order": {"agree": 6, "disagree": 0}, "mean_difference": 17.0, "mean_absolute_difference_as_percent_of_the_mean_size": 11.2, "mean_absolute_difference_in_changes_between_members_as_percent_of_their_mean_size": 6.2}, "ωB97M-V in C-PCM against ωB97M-V": {"on_each_member's_sign": {"agree": 4, "disagree": 0}, "on_each_pair's_order": {"agree": 6, "disagree": 0}, "mean_difference": 15.1, "mean_absolute_difference_as_percent_of_the_mean_size": 9.9, "mean_absolute_difference_in_changes_between_members_as_percent_of_their_mean_size": 14.9}}}, {"quantity": "the path's highest free energy above the separate reactants at 25 °C, in kJ/mol", "methods_and_checks": ["Each cluster is a free molecule, whose name gives the bond that breaks after a dash, or as atoms 1 and 2 of its SMILES, and one step's rate isn't a film's etch rate. The functionals' values are def2-TZVPD single points by PySCF 2.15.1, in SMD water unless another continuum is named, on B3LYP-D4's structures, which a learned potential proposed, and with B3LYP-D4's vibrations. Any CCSD(T) is Psi4 1.11's DLPNO, with MP2's correction to the basis limit and ωB97M-V's solvation. The separate reactants are the cluster alone, and the etchant with its waters, each at 1 mol/L but for water, which is pure. Every method's barrier is along the path whose top is the lowest found by ωB97M-V, though it may start from a minimum beside that path, and every method's highest free energy is on that same path, which needn't be the lowest by the other methods. These calculations missed their check against measurements. ωB97M-V's barriers are 13 kJ/mol (17%) off on average for molecules in water, and order 49 of 53 clearly different pairs rightly, but its differences are about as far off as the measured ones are large. Against films' etch rates it's 27 kJ/mol (30%) off for Si, Ge and their compounds, and 44 (54%) too low for metals' oxides. It orders only 24 of 35 clear pairs of films rightly, and wrongly makes nitride faster than silica in dilute HF, and Ge slower than Si in H₂O₂."], "members": [{"member": "SiH₂(SiH₃)–SiH₃", "ωB97M-V": 130.7, "PBE0-D3(BJ)": 128.6, "r²SCAN-D4": 124.9, "LC-ωPBE-D3(BJ)": 140.4, "CCSD(T)": 151.0, "ωB97M-V in C-PCM": 142.5}, {"member": "SiH₂(GeH₃)–GeH₃", "ωB97M-V": 115.2, "PBE0-D3(BJ)": 113.0, "r²SCAN-D4": 108.4, "LC-ωPBE-D3(BJ)": 126.6, "CCSD(T)": 131.0, "ωB97M-V in C-PCM": 130.0}, {"member": "GeH₂(SiH₃)–SiH₃", "ωB97M-V": 194.4, "PBE0-D3(BJ)": 195.4, "r²SCAN-D4": 197.2, "LC-ωPBE-D3(BJ)": 207.0, "CCSD(T)": 211.4, "ωB97M-V in C-PCM": 205.0}, {"member": "GeH₂(GeH₃)–GeH₃", "ωB97M-V": 168.8, "PBE0-D3(BJ)": 172.8, "r²SCAN-D4": 170.7, "LC-ωPBE-D3(BJ)": 185.7, "CCSD(T)": 183.8, "ωB97M-V in C-PCM": 192.1}], "agreement": {"margin": 4.0, "all methods": {"on_each_member's_sign": {"agree": 4, "disagree": 0}, "on_each_pair's_order": {"agree": 6, "disagree": 0}}, "PBE0-D3(BJ) against ωB97M-V": {"on_each_member's_sign": {"agree": 4, "disagree": 0}, "on_each_pair's_order": {"agree": 6, "disagree": 0}, "mean_difference": 0.175, "mean_absolute_difference_as_percent_of_the_mean_size": 1.5, "mean_absolute_difference_in_changes_between_members_as_percent_of_their_mean_size": 7.9}, "r²SCAN-D4 against ωB97M-V": {"on_each_member's_sign": {"agree": 4, "disagree": 0}, "on_each_pair's_order": {"agree": 6, "disagree": 0}, "mean_difference": -1.98, "mean_absolute_difference_as_percent_of_the_mean_size": 2.8, "mean_absolute_difference_in_changes_between_members_as_percent_of_their_mean_size": 13.2}, "LC-ωPBE-D3(BJ) against ωB97M-V": {"on_each_member's_sign": {"agree": 4, "disagree": 0}, "on_each_pair's_order": {"agree": 6, "disagree": 0}, "mean_difference": 12.6, "mean_absolute_difference_as_percent_of_the_mean_size": 8.3, "mean_absolute_difference_in_changes_between_members_as_percent_of_their_mean_size": 8.3}, "CCSD(T) against ωB97M-V": {"on_each_member's_sign": {"agree": 4, "disagree": 0}, "on_each_pair's_order": {"agree": 6, "disagree": 0}, "mean_difference": 17.0, "mean_absolute_difference_as_percent_of_the_mean_size": 11.2, "mean_absolute_difference_in_changes_between_members_as_percent_of_their_mean_size": 6.2}, "ωB97M-V in C-PCM against ωB97M-V": {"on_each_member's_sign": {"agree": 4, "disagree": 0}, "on_each_pair's_order": {"agree": 6, "disagree": 0}, "mean_difference": 15.1, "mean_absolute_difference_as_percent_of_the_mean_size": 9.9, "mean_absolute_difference_in_changes_between_members_as_percent_of_their_mean_size": 14.9}}}, {"quantity": "the free energy of the whole reaction with the neutral reagent, between separate molecules with no explicit water at 25 °C, in kJ/mol", "methods_and_checks": ["Each cluster is a free molecule, whose name gives the bond that breaks after a dash, or as atoms 1 and 2 of its SMILES, and one step's rate isn't a film's etch rate. The functionals' values are def2-TZVPD single points by PySCF 2.15.1, in SMD water unless another continuum is named, on B3LYP-D4's structures, which a learned potential proposed, and with B3LYP-D4's vibrations. Any CCSD(T) is Psi4 1.11's DLPNO, with MP2's correction to the basis limit and ωB97M-V's solvation. The separate reactants are the cluster alone, and the etchant with its waters, each at 1 mol/L but for water, which is pure.", "Against eight measured equilibria, ωB97M-V's net reactions are 28 kJ/mol (109%) too favourable for the four in which HF replaces a borate's OH, and 6 (47%) off on average for the rest."], "members": [{"member": "SiH₂(SiH₃)–SiH₃", "ωB97M-V": -72.9, "PBE0-D3(BJ)": -51.1, "r²SCAN-D4": -63.9, "LC-ωPBE-D3(BJ)": -58.8, "CCSD(T)": -66.5, "ωB97M-V in C-PCM": -77.0}, {"member": "SiH₂(GeH₃)–GeH₃", "ωB97M-V": -59.7, "PBE0-D3(BJ)": -43.1, "r²SCAN-D4": -55.2, "LC-ωPBE-D3(BJ)": -50.8, "CCSD(T)": -54.7, "ωB97M-V in C-PCM": -63.8}, {"member": "GeH₂(SiH₃)–SiH₃", "ωB97M-V": -3.8, "PBE0-D3(BJ)": 12.1, "r²SCAN-D4": 2.0, "LC-ωPBE-D3(BJ)": 5.4, "CCSD(T)": 4.0, "ωB97M-V in C-PCM": -3.7}, {"member": "GeH₂(GeH₃)–GeH₃", "ωB97M-V": 8.3, "PBE0-D3(BJ)": 20.3, "r²SCAN-D4": 10.3, "LC-ωPBE-D3(BJ)": 12.8, "CCSD(T)": 15.0, "ωB97M-V in C-PCM": 9.5}], "agreement": {"margin": 4.0, "all methods": {"on_each_member's_sign": {"agree": 3, "disagree": 0, "too_close_to_tell": 1}, "on_each_pair's_order": {"agree": 6, "disagree": 0}}, "PBE0-D3(BJ) against ωB97M-V": {"on_each_member's_sign": {"agree": 3, "disagree": 0, "too_close_to_tell": 1}, "on_each_pair's_order": {"agree": 6, "disagree": 0}, "mean_difference": 16.6, "mean_absolute_difference_as_percent_of_the_mean_size": 45.8, "mean_absolute_difference_in_changes_between_members_as_percent_of_their_mean_size": 10.1}, "r²SCAN-D4 against ωB97M-V": {"on_each_member's_sign": {"agree": 3, "disagree": 0, "too_close_to_tell": 1}, "on_each_pair's_order": {"agree": 6, "disagree": 0}, "mean_difference": 5.33, "mean_absolute_difference_as_percent_of_the_mean_size": 14.7, "mean_absolute_difference_in_changes_between_members_as_percent_of_their_mean_size": 7.4}, "LC-ωPBE-D3(BJ) against ωB97M-V": {"on_each_member's_sign": {"agree": 3, "disagree": 0, "too_close_to_tell": 1}, "on_each_pair's_order": {"agree": 6, "disagree": 0}, "mean_difference": 9.18, "mean_absolute_difference_as_percent_of_the_mean_size": 25.4, "mean_absolute_difference_in_changes_between_members_as_percent_of_their_mean_size": 9.7}, "CCSD(T) against ωB97M-V": {"on_each_member's_sign": {"agree": 3, "disagree": 0, "too_close_to_tell": 1}, "on_each_pair's_order": {"agree": 6, "disagree": 0}, "mean_difference": 6.48, "mean_absolute_difference_as_percent_of_the_mean_size": 17.9, "mean_absolute_difference_in_changes_between_members_as_percent_of_their_mean_size": 2.9}, "ωB97M-V in C-PCM against ωB97M-V": {"on_each_member's_sign": {"agree": 3, "disagree": 0, "too_close_to_tell": 1}, "on_each_pair's_order": {"agree": 6, "disagree": 0}, "mean_difference": -1.72, "mean_absolute_difference_as_percent_of_the_mean_size": 6.6, "mean_absolute_difference_in_changes_between_members_as_percent_of_their_mean_size": 6.7}}}]}